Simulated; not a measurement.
{"formula": "Tl3Cd2SbO6", "space_group": "C2/m", "property": "electric field gradients and quadrupole couplings", "method": {"name": "r²SCAN", "program": "dft", "known_error": "In our tests on 74 crystals, 83 quadrupole couplings of various elements lay typically 10% from the measured ones, and within 25% four times in five, though small ones can be far off."}, "notes": ["The gradients are for atoms at rest. Vzz is the tensor's principal value of largest size. A coupling is the size of eQVzz/h, for the isotope's tabulated quadrupole moment Q (Stone, IAEA, INDC(NDS)-0833, 2021). A site's number counts its element's sites in the structure's order.", "Spin–orbit coupling is left out, which can move the gradients at and beside Tl and Sb. In our tests it moved some heavy elements' by next to nothing, and Bi's in Bi₂Se₃ by over half.", "We haven't compared a gradient at Tl1 and Tl2 with measurement, so the known error doesn't cover it.", "The remaining notes are on the crystal's structure and ground state.", "The gap of an oxide of Zn, Cd, In or tetravalent Sn in r²SCAN is often half the real one.", "With spin–orbit coupling a gap in r²SCAN is usually too narrow, so it needn't be nearer the real one than the gap without."], "caution": "Some of these results are doubtful; see the notes after them.", "values": {"sites": {"Tl1": {"Vzz_1e21_V_per_m2": -14.2, "asymmetry": 0.84}, "Tl2": {"Vzz_1e21_V_per_m2": -10.0, "asymmetry": 0.47}, "Cd": {"Vzz_1e21_V_per_m2": 9.06, "asymmetry": 0.87}, "Sb": {"Vzz_1e21_V_per_m2": 4.57, "asymmetry": 0.54, "Vzz_axis": "at 76° to its shortest bond (to O)", "isotope": "121Sb", "quadrupole_coupling_size_MHz": 60.1, "highest_NQR_line_MHz": 17.1}, "O1": {"Vzz_1e21_V_per_m2": 5.62, "asymmetry": 0.35, "isotope": "17O", "quadrupole_coupling_size_MHz": 3.48, "highest_NQR_line_MHz": 1.02}, "O2": {"Vzz_1e21_V_per_m2": 6.08, "asymmetry": 0.27, "isotope": "17O", "quadrupole_coupling_size_MHz": 3.77, "highest_NQR_line_MHz": 1.11}}}, "structure": {"cell": {"a": 5.819, "b": 10.154, "c": 6.602, "beta": 105.36}, "sites": [["Tl", "2a", 0, 0, 0], ["Tl", "4g", 0, 0.3296, 0], ["Cd", "4h", 0, 0.1666, 0.5], ["Sb", "2d", 0, 0.5, 0.5], ["O", "4i", 0.2771, 0, 0.6925], ["O", "8j", 0.2048, 0.3568, 0.6661]], "relaxed_in": "r²SCAN", "starting_structure": "a calculated one from the Alexandria database"}, "ground_state": {"method": "r²SCAN", "program": "dft", "energy_above_hull_meV_per_atom": 40, "magnetic_order": "none"}, "notes_on_the_results": {"notes": ["By Löwdin's projections, Sb's p orbital along the axis of Vzz holds 0.61 electrons, and the two across it 0.62 each on average. These counts move charge from anions to cations, so they compare only between sites with like neighbours, and to about 0.03 electron. In our tests an imbalance of under 0.2 electron followed the gradient poorly.", "Where the asymmetry is near 1, Vzz's sign and axis say little."]}, "run_times": {"this_property": ["r²SCAN single point with electric field gradients (12 atoms, 245 k-points): 28 s on 4 vCPUs (Intel Xeon).", "r²SCAN single point (12 atoms, 245 k-points): 44 s on 4 vCPUs (Intel Xeon).", "Together these used 4.8 vCPU-minutes."]}}